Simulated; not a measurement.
{"material": "amorphous Al₂Hf₂O₇ on Ge", "family": "amorphous insulators on silicon, germanium and other cubic channels", "design": {"channel": "Ge", "host": "Hf", "guest": "Al", "share": 0.5, "nitrogen": 0}, "what": "one cell of amorphous Al₂Hf₂O₇", "formula": "Al20Hf20O70", "method": "Quenched from the melt with the learned potential PET-MAD, which also gave the vibrations, and relaxed with its cell in r²SCAN (our DFT code). The gap with vibrations is from one snapshot, so its difference from the gap at rest is noisy. A gap is at Γ. It passes over one filled level for every 20 anions, and up to as many empty ones that are spread over fewer than ten atoms. The optical permittivity is from r²SCAN in VASP.", "check_against_measurements": {"summary": "This method failed its check, against internal photoemission from one group on 12 channels and photoemission from seven groups on silicon. Between channels, a change in the insulator's conduction edge over the channel's valence edge was 0.68 eV off (root mean square), where 0.5 was allowed and predicting no change gives 0.70. A change of insulator was 0.69 eV off for electrons, against 0.64, and 0.87 for holes, against 0.92. Without silica, both were about twice as far off as predicting no change. Against internal photoemission, the conduction edges of insulators other than silica lay 0.5 eV too low on silicon, on average, and 0.5 eV too high on germanium. Barriers for holes were 0.7 eV too high on average, and Al₂O₃'s and HfO₂'s on silicon 0.9 to 2.3 eV too high. Nine of the alloy channels weren't compared, SiGe among them. The channel's gap, which the barrier for electrons subtracts, is unchecked, as are the density, the permittivity and the bonds.", "properties": {}}, "caveats": ["By our own rule, a cell is partly crystallised if its cations' strongest Bragg peak is over half a perfect crystal's. Glassy ones have 0.15 to 0.4 of it, and some lie between.", "The hybrid's gaps of these glasses can miss those of real films by about 2 eV either way. Silica's is 9.9 eV against a measured 8.9 (Afanas'ev and Stesmans, 2000)."], "quench_ps": 14.1, "partly_crystallised": false, "density_g_cm3": 6.654, "optical_permittivity_zz": 3.589, "gap_ev": {"r2scan": 4.716, "hse06": 5.81, "dielectric_dependent_pbe0": 6.842, "dielectric_dependent_pbe0_with_vibrations": 6.461}, "cations": {"Al": {"anions_around": 4.6, "median_bond_angstrom": 1.819}, "Hf": {"anions_around": 6.3, "median_bond_angstrom": 2.101}}, "largest_force_left_ev_angstrom": 0.022, "structure_from_learned_potential": {"lattice_angstrom": [[11.009, 0.0, 0.0], [0.0, 11.009, 0.0], [0.0, 0.0, 11.009]], "sites_fractional": [["Hf", 0.6261, 0.7214, 0.8617], ["O", 0.4359, 0.7488, 0.5163], ["O", 0.5634, 0.614, 0.722], ["Hf", 0.0367, 0.3309, 0.1599], ["Al", 0.4971, 0.4981, 0.6372], ["Hf", 0.9036, 0.743, 0.6022], ["O", 0.0018, 0.2458, 0.309], ["Al", 0.3671, 0.474, 0.8909], ["Al", 0.324, 0.3226, 0.0655], ["O", 0.5106, 0.3482, 0.5668], ["Al", 0.9129, 0.77, 0.9393], ["O", 0.3918, 0.6267, 0.9227], ["O", 0.9814, 0.8026, 0.4378], ["Al", 0.5022, 0.1413, 0.1474], ["Al", 0.3965, 0.2806, 0.6633], ["Al", 0.4752, 0.314, 0.3992], ["O", 0.8811, 0.2659, 0.5972], ["O", 0.7261, 0.8748, 0.2821], ["Al", 0.093, 0.8413, 0.7802], ["O", 0.0664, 0.507, 0.1743], ["O", 0.1843, 0.7573, 0.6018], ["O", 0.8484, 0.3463, 0.1333], ["O", 0.5321, 0.7597, 0.0359], ["Hf", 0.8742, 0.2917, 0.7985], ["O", 0.24, 0.0603, 0.2755], ["O", 0.9019, 0.6073, 0.9609], ["Al", 0.136, 0.7646, 0.4211], ["O", 0.0422, 0.2113, 0.7562], ["O", 0.7561, 0.7299, 0.7087], ["O", 0.5977, 0.2342, 0.0631], ["O", 0.5367, 0.8468, 0.7538], ["O", 0.6586, 0.5733, 0.9743], ["O", 0.2514, 0.884, 0.413], ["O", 0.4504, 0.4029, 0.775], ["Hf", 0.7995, 0.517, 0.0882], ["Hf", 0.3653, 0.0591, 0.4077], ["O", 0.7649, 0.8438, 0.9104], ["O", 0.8705, 0.0552, 0.4675], ["O", 0.3844, 0.9863, 0.5871], ["O", 0.9875, 0.9817, 0.2593], ["Al", 0.9946, 0.1021, 0.3689], ["O", 0.1425, 0.504, 0.7689], ["O", 0.8993, 0.4623, 0.7257], ["O", 0.0976, 0.1249, 0.5038], ["Hf", 0.6148, 0.7361, 0.5805], ["Hf", 0.7021, 0.3005, 0.5437], ["O", 0.9961, 0.7071, 0.7865], ["O", 0.3357, 0.2263, 0.4939], ["Hf", 0.5407, 0.8565, 0.2021], ["O", 0.5417, 0.671, 0.2778], ["Al", 0.9399, 0.4336, 0.5672], ["O", 0.2412, 0.2894, 0.6908], ["O", 0.5676, 0.5658, 0.4947], ["Al", 0.1794, 0.2582, 0.5437], ["O", 0.1691, 0.695, 0.0239], ["O", 0.6569, 0.9159, 0.5556], ["Hf", 0.1764, 0.5595, 0.5947], ["O", 0.6873, 0.3139, 0.7288], ["O", 0.1824, 0.962, 0.083], ["O", 0.7646, 0.6998, 0.4704], ["O", 0.5114, 0.9631, 0.3563], ["O", 0.3497, 0.5251, 0.5804], ["O", 0.3312, 0.6028, 0.1891], ["Al", 0.9927, 0.5409, 0.8379], ["O", 0.8283, 0.0705, 0.0327], ["O", 0.9924, 0.5935, 0.5611], ["O", 0.4432, 0.4205, 0.0291], ["O", 0.2097, 0.6214, 0.4137], ["O", 0.2193, 0.2935, 0.1765], ["Al", 0.7704, 0.0073, 0.895], ["Hf", 0.697, 0.0289, 0.3898], ["Hf", 0.9594, 0.0853, 0.6346], ["Hf", 0.3931, 0.6029, 0.3847], ["O", 0.0047, 0.9051, 0.9053], ["O", 0.0048, 0.3836, 0.9114], ["Al", 0.2182, 0.1255, 0.1276], ["Hf", 0.9947, 0.9916, 0.07], ["O", 0.8423, 0.0872, 0.7723], ["Al", 0.7558, 0.2075, 0.1049], ["O", 0.8284, 0.621, 0.2392], ["Al", 0.219, 0.8995, 0.233], ["O", 0.9199, 0.8158, 0.099], ["O", 0.5558, 0.0007, 0.1088], ["O", 0.8105, 0.4479, 0.4757], ["Al", 0.3184, 0.8413, 0.5624], ["Hf", 0.3097, 0.785, 0.9819], ["O", 0.1221, 0.7658, 0.2538], ["Al", 0.139, 0.337, 0.8145], ["O", 0.2439, 0.8497, 0.829], ["O", 0.7285, 0.1399, 0.2552], ["O", 0.3573, 0.8454, 0.1724], ["O", 0.6222, 0.1367, 0.5277], ["O", 0.0967, 0.3948, 0.5311], ["O", 0.2521, 0.3646, 0.9277], ["O", 0.4671, 0.167, 0.7442], ["Hf", 0.551, 0.0111, 0.6779], ["O", 0.3642, 0.1654, 0.0608], ["O", 0.7629, 0.2756, 0.9373], ["O", 0.6277, 0.0662, 0.8493], ["Hf", 0.5893, 0.2469, 0.8722], ["Hf", 0.8882, 0.7959, 0.2762], ["Al", 0.1694, 0.6272, 0.1699], ["O", 0.6447, 0.4887, 0.1865], ["O", 0.4603, 0.1848, 0.2992], ["O", 0.6326, 0.3556, 0.3811], ["Hf", 0.6954, 0.538, 0.3629], ["O", 0.9992, 0.9076, 0.6607], ["O", 0.0685, 0.1627, 0.0674], ["O", 0.4015, 0.4362, 0.341], ["Hf", 0.5051, 0.5809, 0.1055]]}, "structure_after_r2scan": {"lattice_angstrom": [[11.229, -0.155, 0.367], [-0.155, 10.964, -0.33], [0.367, -0.33, 10.623]], "sites_fractional": [["Hf", 0.6299, 0.7179, 0.8519], ["O", 0.4237, 0.7369, 0.5284], ["O", 0.5509, 0.6187, 0.6991], ["Hf", 0.0372, 0.3412, 0.1832], ["Al", 0.4773, 0.4972, 0.6184], ["Hf", 0.9048, 0.7203, 0.5828], ["O", 0.9819, 0.2579, 0.3349], ["Al", 0.3789, 0.4855, 0.904], ["Al", 0.338, 0.3804, 0.1347], ["O", 0.4986, 0.3388, 0.555], ["Al", 0.9074, 0.7786, 0.9283], ["O", 0.4321, 0.6391, 0.9237], ["O", 0.9882, 0.7799, 0.4139], ["Al", 0.4982, 0.1513, 0.1577], ["Al", 0.3792, 0.275, 0.6781], ["Al", 0.4933, 0.3217, 0.3834], ["O", 0.8656, 0.2512, 0.5892], ["O", 0.7167, 0.8649, 0.2808], ["Al", 0.0921, 0.8236, 0.7499], ["O", 0.0775, 0.5168, 0.1721], ["O", 0.1603, 0.7392, 0.5984], ["O", 0.849, 0.3511, 0.1619], ["O", 0.5956, 0.7551, 0.0469], ["Hf", 0.8725, 0.287, 0.7931], ["O", 0.2602, 0.0494, 0.2678], ["O", 0.9013, 0.6151, 0.9587], ["Al", 0.1472, 0.7675, 0.4093], ["O", 0.0294, 0.1916, 0.7281], ["O", 0.7466, 0.7232, 0.689], ["O", 0.6169, 0.2421, 0.0967], ["O", 0.5063, 0.8553, 0.8156], ["O", 0.6648, 0.5619, 0.9425], ["O", 0.2512, 0.8885, 0.4506], ["O", 0.4202, 0.4245, 0.757], ["Hf", 0.7958, 0.4925, 0.0512], ["Hf", 0.354, 0.0482, 0.4302], ["O", 0.7687, 0.8549, 0.8996], ["O", 0.8596, 0.0232, 0.4639], ["O", 0.3915, 0.981, 0.6133], ["O", 0.9956, 0.9919, 0.2485], ["Al", 0.9807, 0.1054, 0.3723], ["O", 0.1416, 0.5238, 0.7714], ["O", 0.9024, 0.4525, 0.7188], ["O", 0.0769, 0.1093, 0.5021], ["Hf", 0.6083, 0.727, 0.5585], ["Hf", 0.6944, 0.2946, 0.5499], ["O", 0.9788, 0.7003, 0.7689], ["O", 0.3041, 0.1963, 0.5432], ["Hf", 0.547, 0.8652, 0.1968], ["O", 0.5037, 0.6908, 0.266], ["Al", 0.9408, 0.4071, 0.5523], ["O", 0.228, 0.2892, 0.7415], ["O", 0.5631, 0.5563, 0.4603], ["Al", 0.1476, 0.2287, 0.6043], ["O", 0.2043, 0.6986, 0.9933], ["O", 0.6399, 0.9072, 0.5802], ["Hf", 0.1676, 0.5439, 0.578], ["O", 0.677, 0.3184, 0.7384], ["O", 0.1921, 0.9855, 0.0548], ["O", 0.7665, 0.6926, 0.4473], ["O", 0.5063, 0.9559, 0.37], ["O", 0.3404, 0.5066, 0.5462], ["O", 0.3323, 0.5602, 0.162], ["Al", 0.9861, 0.5451, 0.8265], ["O", 0.8338, 0.0894, 0.0426], ["O", 0.9935, 0.5678, 0.5333], ["O", 0.4711, 0.4141, 0.0093], ["O", 0.2137, 0.6186, 0.3984], ["O", 0.2125, 0.3056, 0.2106], ["Al", 0.7545, 0.0185, 0.9147], ["Hf", 0.6846, 0.0133, 0.411], ["Hf", 0.9381, 0.0568, 0.6302], ["Hf", 0.3889, 0.591, 0.3727], ["O", 0.0202, 0.8993, 0.8918], ["O", 0.9994, 0.3899, 0.9109], ["Al", 0.2281, 0.1489, 0.1358], ["Hf", 0.0046, 0.0051, 0.0601], ["O", 0.8282, 0.091, 0.7837], ["Al", 0.7599, 0.2093, 0.1515], ["O", 0.8389, 0.6116, 0.2196], ["Al", 0.2373, 0.9065, 0.1829], ["O", 0.9202, 0.8279, 0.0917], ["O", 0.5613, 0.0139, 0.1133], ["O", 0.807, 0.441, 0.4849], ["Al", 0.3101, 0.8356, 0.5983], ["Hf", 0.3369, 0.7989, 0.93], ["O", 0.1658, 0.7728, 0.2368], ["Al", 0.1527, 0.383, 0.856], ["O", 0.2518, 0.8454, 0.7728], ["O", 0.738, 0.1344, 0.2933], ["O", 0.3746, 0.8513, 0.1128], ["O", 0.6193, 0.1277, 0.5577], ["O", 0.0973, 0.3698, 0.5489], ["O", 0.2509, 0.4163, 0.9749], ["O", 0.4625, 0.1856, 0.7717], ["Hf", 0.5367, 0.0167, 0.7103], ["O", 0.3757, 0.2043, 0.0814], ["O", 0.7607, 0.3319, 0.9438], ["O", 0.6199, 0.086, 0.8768], ["Hf", 0.5843, 0.2697, 0.903], ["Hf", 0.8772, 0.7864, 0.268], ["Al", 0.1874, 0.6278, 0.14], ["O", 0.6491, 0.5006, 0.1761], ["O", 0.4595, 0.1758, 0.3229], ["O", 0.6468, 0.3455, 0.3688], ["Hf", 0.7234, 0.518, 0.351], ["O", 0.9861, 0.8875, 0.6477], ["O", 0.0782, 0.1803, 0.0746], ["O", 0.4196, 0.4171, 0.2907], ["Hf", 0.5259, 0.5894, 0.0946]]}, "run_times": ["r²SCAN and HSE06 on the channel's crystal in our DFT code (8 atoms): 44 s on 16 vCPUs (Intel Xeon).", "melt, quench and vibrations of the glass with PET-MAD, 6 runs (110 atoms): 1,183 to 3,055 s each on 4 vCPUs (AMD EPYC, Intel Xeon).", "r²SCAN relaxation of the glass in our DFT code, 6 runs (110 atoms): 103 to 421 s each on 16 vCPUs (AMD EPYC, Intel Xeon).", "levels of the glass in our DFT code, once with HSE06 and twice with dielectric-dependent PBE0, 6 runs (110 atoms): 289 to 497 s each on 16 vCPUs (AMD EPYC).", "melt and quench of the insulator on the channel with PET-MAD, 10 runs (236 atoms): 533 to 1,463 s each on 16 vCPUs (AMD EPYC, Intel Xeon).", "r²SCAN relaxation of the stack in our DFT code, 10 runs (236 atoms): 237 to 532 s each on 16 vCPUs (AMD EPYC, Intel Xeon)."]}